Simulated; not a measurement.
{"formula": "ScCrPd6", "space_group": "P4/mmm", "property": "orbital make-up of the electronic states", "method": {"name": "r²SCAN, with Löwdin's projections of the states", "program": "our DFT code", "known_error": "In our tests on 61 crystals, our DFT code and VASP agreed within 0.05 eV on a centre and 1 point on a share nine times in ten, but another choice of orbitals often changes a share by 10 to 60% of itself, and typically moves a centre by 0.1 eV, or by 0.3 for an early metal's d and 0.7 for a metal's p."}, "notes": ["Our DFT code projects the states on free atoms' orbitals, made orthogonal by Löwdin's method, and our own script averages over energy, so counts and shares are approximate.", "A shell's centre is the mean energy of the middle 80% of its filled states, over all its element's atoms, and its marks are the means around their 10% and 90% points. Its count includes its share of the bonds, so a formally empty shell has one too.", "Energies are from the Fermi level, and states are counted down to −12 eV, or −17 for Sc 3d and Cr 3d. A shell may have gaps between its marks, so its centre is a mean and needn't be a level. Weight in a distant band can pull a mark far out, and the centre too.", "Densities of states are of both spins, and are converged to about 5%, except beside narrow peaks and in dips. Those at the Fermi level are averaged over about 0.1 eV, so beside a steep edge they take in its tail.", "The rest of the states lies in shells that aren't named, such as most elements' outer s, or in no orbital, as between the atoms. Most metals' empty p shells aren't projected on, so their neighbours' counts and shares take in part of that weight.", "The d shell of Sc is wide enough to take in part of the neighbours' states, so its weight in the filled states and at the Fermi level can be too high.", "The remaining notes are on the crystal's structure and ground state.", "r²SCAN puts the magnetic metals Cr, Fe and Co too low in energy beside many of their compounds, so one that has been made can seem unstable, most of all where that element is among its competing phases.", "r²SCAN can give a metal moments that are too large, or that the real one lacks, and can choose the wrong order."], "structure": {"cell": {"a": 3.929, "c": 7.911}, "sites": [["Sc", "1a", 0, 0, 0], ["Cr", "1b", 0, 0, 0.5], ["Pd", "1c", 0.5, 0.5, 0], ["Pd", "1d", 0.5, 0.5, 0.5], ["Pd", "4i", 0, 0.5, 0.254]], "relaxed_in": "r²SCAN", "starting_structure": "a calculated one from the Alexandria database"}, "values": {"filled_shells": {"Sc 3d": {"electrons_per_atom": 1.7, "centre_eV": -2.76, "lower_mark_eV": -4.7, "upper_mark_eV": -0.7}, "Cr 3d": {"electrons_per_atom": 4.8, "centre_eV": -1.74, "lower_mark_eV": -4.2, "upper_mark_eV": -0.3}, "Pd 4d": {"electrons_per_atom": 9.3, "centre_eV": -2.79, "lower_mark_eV": -4.5, "upper_mark_eV": -0.9}}, "states_at_the_fermi_level_per_eV_per_atom": 0.88, "mean_states_per_eV_per_atom_in_ranges_from_the_fermi_level": {"−1.5 to 0 eV": 1.21, "−0.3 to 0 eV": 1.07, "0 to 0.3 eV": 0.6, "0 to 1.5 eV": 0.32}, "shares_at_the_fermi_level_percent": {"Pd 4d": 60, "Cr 3d": 23, "Sc 3d": 5, "the rest": 12}, "states_at_the_fermi_level_per_eV_per_atom_of_its_element": {"Sc 3d": 0.32, "Cr 3d": 1.6, "Pd 4d": 0.71}}, "ground_state": {"method": "r²SCAN", "program": "our DFT code", "energy_above_hull_meV_per_atom": 14, "magnetic_order": "antiferromagnetic"}, "notes_on_the_results": {"notes": ["Within 1.5 eV of the Fermi level the density of states, per eV and atom and averaged over about 0.1 eV, is highest (1.64) at the lower end of that range. Within 1.5 eV of the Fermi level it is lowest (0.11) at +1.25 eV."]}, "run_times": {"this_property": ["Our DFT code, r²SCAN single point with density of states (16 atoms, 7×7×7 k-mesh, 13×13×13 k-mesh for the density of states, spin-polarised): 89 s on 16 vCPUs (AMD EPYC)."]}}